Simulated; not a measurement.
{"formula": "Ba12SrCa6", "space_group": "R-3", "property": "Bader charges", "method": {"name": "r²SCAN, with Bader's analysis of the density", "program": "our DFT code", "known_error": "In our tests on over 100 crystals, our DFT code's and VASP's mean charges of an element differed by 0.01 e in the median, and by about 0.3 e at most, in perchlorates, where our DFT code's match a calculation with all the electrons."}, "notes": ["A Bader charge is not an oxidation state: in a salt it's usually smaller, and in an alloy it also counts how the atoms share the space.", "Our own script averages the atoms' charges, and gives any maximum of the density on a bond between two like atoms of a non-metal or metalloid to those atoms."], "caution": "Some of these results are doubtful; see the notes after them.", "values": {"mean_charges_e": null}, "structure": {"cell": {"a": 14.587, "c": 18.639}, "sites": [["Ba", "18f", 0.0296, 0.1887, 0.8123], ["Ba", "18f", 0.0572, 0.846, 0.411], ["Sr", "3a", 0, 0, 0], ["Ca", "18f", 0.0372, 0.4418, 0.7013]], "relaxed_in": "r²SCAN", "starting_structure": "a calculated one from the Alexandria database"}, "ground_state": {"method": "r²SCAN", "program": "our DFT code", "energy_above_hull_meV_per_atom": 46, "magnetic_order": "ferromagnetic", "kind_of_order_is_decided_in_this_method": false}, "notes_on_the_results": {"notes": ["A run for this analysis departs from the ground state's: a moment differs by 1.68 μB. So one of the two isn't converged, or they are in different states. For that reason its figures, which follow, don't count as the crystal's values.", "Bader charges, in e, as each element's mean: Ba +0.39, Sr +0.24 and Ca −0.82.", "The atoms' regions have mean volumes, in Å³, of: Ba 56.6, Sr 45.8 and Ca 70.0.", "The remaining notes are on the crystal's structure and ground state.", "Another structure of this formula, one from Alexandria in space group R-3 too but with its atoms arranged differently, lies 18 meV per atom below the crystal.", "The magnetic order is undecided, since no order with opposed spins was tried. DFT often gives a metal weak moments that the real one lacks, so this one's may not be real."]}, "run_times": {"this_property": ["Our DFT code, r²SCAN single point with Bader charges (19 atoms, 100 k-points, spin-polarised): 33 min on 16 vCPUs (Intel Xeon)."]}}